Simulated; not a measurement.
{"formula": "ScTiFe2", "space_group": "P4/mmm", "property": "magnetocrystalline anisotropy and orbital moments", "method": {"name": "r²SCAN with spin–orbit coupling, in the projected form, by second variation, summed by tetrahedra", "program": "dft", "known_error": "On 20 ferromagnetic metals in our tests, given their measured structures and orders, it had the measured easy direction for 16 and the anisotropy constant within a factor of two for 10, but another order can reverse its sign. r²SCAN has no unique form for spins that can tilt. On 60 random magnets with small cells, in the DFT code but with smearing, older PAW data and coarser k-meshes, the spin–orbit part in its multicollinear form, which we trust less, differed from the projected form's by a median of 21%, and had the other sign for 6. In the projected form, second variation came within 10% of self-consistent runs for 56 of the 58 of those that had both."}, "notes": ["The anisotropy field is 2K/M, the magnetic hardness is √(K/μ₀M²), and the bound on the energy product is for a coercivity as large as that field.", "The anisotropy is for 0 K, and includes the dipolar energy. We haven't tested the orbital moments against measurements.", "The remaining notes are on the crystal's structure and ground state.", "r²SCAN puts the magnetic metals Cr, Fe and Co too low in energy beside many of their compounds, so one that has been made can seem unstable, most of all where that element is among its competing phases.", "r²SCAN can give a metal moments that are too large, or that the real one lacks, and can choose the wrong order."], "structure": {"cell": {"a": 3.149, "c": 6.207}, "sites": [["Sc", "1a", 0, 0, 0], ["Ti", "1b", 0, 0, 0.5], ["Fe", "2h", 0.5, 0.5, 0.2848]], "relaxed_in": "r²SCAN", "starting_structure": "a calculated one from the Alexandria database"}, "values": {"anisotropy_constant_MJ_per_m3": 0.2, "anisotropy_energy_meV_per_magnetic_atom": 0.039, "easy_axis": "c", "direction_is_clear_of_the_k_point_error": true, "anisotropy_field_T": 1.1, "magnetic_hardness_parameter": 1.07, "bound_on_the_energy_product_kJ_per_m3": 45, "spin_magnetisation_T": 0.47, "orbital_moments_μB": {"spins along c": {"Sc": -0.003, "Ti": -0.019, "Fe": 0.053}, "spins along a": {"Sc": -0.003, "Ti": -0.018, "Fe": 0.057}}}, "ground_state": {"method": "r²SCAN", "program": "dft", "energy_above_hull_meV_per_atom": 138, "magnetic_order": "ferrimagnetic"}, "notes_on_the_results": {"notes": ["Spin–orbit coupling is added to the collinear state by second variation. In r²SCAN the spin moments within atomic spheres are Sc −0.47, Ti −0.92, Fe 2.44 μB. The magnetic atoms are taken to be those of Fe.", "The easy axis is c. Spins at right angles to it, along a, cost 0.0393 meV per magnetic atom more, so K = 0.205 MJ/m³, to within about 0.025 from the k-points and how they are summed.", "In meV per magnetic atom, the energy along a less that along c is made of +0.0290 from spin–orbit coupling in second variation with smearing, −0.0009 from removing the smearing and +0.0112 from the dipolar fields between the atoms (without a sample's shape). Half the change in each element's spin–orbit energy is Sc −0.0067, Ti +0.0048, Fe +0.0282. That splits what two elements cause together equally between them, and would add up to the first part if second order were exact.", "Orbital moments are means over a site's atoms, projected on orthogonalised (Löwdin) atomic orbitals, in second variation, and positive where parallel to the atom's spin.", "The dipolar part is summed over the spin density of the run without spin–orbit coupling. It leaves out each atom's field on itself, taking an atom to be all the points that lie nearest to it. With touching spheres as the atoms, it would be +0.0124 meV per magnetic atom, in place of +0.0112.", "In its projected form, r²SCAN sees the spin density only along the direction that is being tested, so a tilt of the spins away from that direction has no exchange field.", "The finest k-mesh has 15,552 points. The directions' energies are summed on it by tetrahedra, which have no smearing but converge more slowly with the k-mesh. The density, the spin and orbital moments and the elements' shares have a Gaussian smearing of 0.1 eV. The PAW data and the cutoff, of 561 eV, are the defaults of the DFT code."]}, "run_times": {"this_property": ["r²SCAN single point (4 atoms, 576 k-points, spin-polarised): 20 s on 4 vCPUs (Intel Xeon).", "NumPy and SciPy, dipolar sum over the spin density: 2 s on 4 vCPUs (Intel Xeon).", "r²SCAN single point with force-theorem magnetic anisotropy, continued from the converged state, 2 runs (4 atoms, 576 k-points, spin-polarised): 2.1 min (4,608-point k-mesh for the non-self-consistent bands) and 4.0 min (15,552-point k-mesh for the non-self-consistent bands) on 4 vCPUs (Intel Xeon).", "Together these used 26 vCPU-minutes."]}}